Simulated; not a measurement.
{"fragment": "SiCl3CH2CHCH2", "formula": "SiC3H5Cl3", "face": "NiSi(111)", "about": "Part of a network of reactions for the thermal atomic layer deposition of NiSi on itself. The slab was cut from the crystal at rev-vdW-DF2's lattice (a = 5.156, b = 3.364, c = 5.600 Å), and is 8.2 Å thick, with its lowest 57% of atoms held and Ni and Si outermost. In rev-vdW-DF2 it had the lowest surface energy, by only 1 to 3%, of 39 endings of 9 low-index faces that aren't polar, each in its smallest cell, at chemical potentials midway between those of the film's equilibria with its two neighbouring solids. In rev-vdW-DF2's tests of this slab with Cl, CO and an adatom, a finer k-mesh than the energies' moved an energy of adsorption by up to 0.01 eV (0.8%), a wider cell (where the site was the same) by 0.009 eV (0.7%), and more held layers by 0.03 eV (2.3%), where the percentages are of those energies' mean size.", "method": "Plane-wave PAW DFT. rev-vdW-DF2 made the structures and vibrations, from starts that learned potentials proposed, and r²SCAN+rVV10, optB88-vdW and RPBE are single points on those structures. optB88-vdW is close kin to rev-vdW-DF2, so their agreement shows little, and RPBE has no dispersion, so it binds large fragments too weakly. A star marks what is adsorbed. Each fragment is alone in its cell on a clean face, where a film that grows is crowded and rough. Energies are electronic, with no zero-point energy unless they say so. The slab is Ni42Si48, with its lowest 51 atoms held, in a cell of 1.16 nm² by 27.5 Å, with a dipole correction. Its k-mesh is 2×2 shifted for structures and 3×3 shifted for energies, which are extrapolated from a Gaussian smearing of 0.2 eV. Each energy had a search for lower electronic states. rev-vdW-DF2's also tested for a magnet, and the other methods have spin only where it found one. Free molecules and solids were relaxed in rev-vdW-DF2 too, in cells and meshes of their own, and each method has one cutoff for them and the slab. Atoms count as bonded within 1.22 times the sum of their covalent radii plus 0.1 Å, and hollows of different stacking aren't told apart. Wavenumbers are with the slab held still, so by the reduced mass the stretch of a bond to one of its atoms is too low, by up to about half where that atom is much the lighter.", "search": "The learned potential PET-MAD relaxed 112 starts, which were made by bringing the free molecule down onto the face, so a form that lies behind a barrier isn't among them. It then tried 96 changes to the lowest. Another learned potential relaxed 144 more starts. DFT relaxed 5 of the proposed structures.", "known_errors": ["Against 9 binding energies of H, O and small molecules on Ru, Rh and Ir, derived from measurements, the mean absolute error was 0.33 eV (29% of the mean size) in rev-vdW-DF2, 0.49 (43%) in r²SCAN+rVV10, 0.33 (29%) in optB88-vdW and 0.29 (25%) in RPBE. In rev-vdW-DF2, all of them were too strong. RPBE's error is mostly that of NH₃ and two alkanes, which it binds too weakly or not at all. In rev-vdW-DF2, 7 differences between them of over 0.2 eV (0.61 on average) were 25% off, and 100% had the right sign. So rev-vdW-DF2 missed our pass mark (0.2 eV and 25%, with differences under 50% off and 85% right in sign). Trends between faces are barely tested. No measured case had a halogen, a precursor or a large ligand, or was on Mo or a compound.", "A random 75 early fragments were searched again, about three times as hard and from another seed. In rev-vdW-DF2 that found a state over 0.1 eV lower (3% of a mean formation energy) in 6 of them, by at most 0.8 eV. The larger ones among them had had about 50 to 65 starts on PET-MAD, where later ones have 112."], "adsorption_energy_eV": {"reaction": "SiCl3CH2CHCH2(g) → SiCl3CH2CHCH2*", "rev-vdW-DF2": -1.8, "r²SCAN+rVV10": -2.05, "optB88-vdW": -1.87, "RPBE": -0.57, "range": "1.48 eV, 94% of their mean size (0.25 eV without RPBE)", "signs": "agree"}, "formation_energy_eV": {"reaction": "3 CH4(g) + SiH4(g) + 3 HCl(g) → SiCl3CH2CHCH2* + 7 H2(g)", "rev-vdW-DF2": -1.37, "r²SCAN+rVV10": -1.38, "optB88-vdW": -1.56, "RPBE": 0.56, "range": "2.12 eV, 174% of their mean size (0.19 eV without RPBE)", "signs": "differ, but only by RPBE's"}, "desorption": {"about": "Whole, by detailed balance with an ideal gas, assuming that every collision sticks with no barrier, on 15 sites a nm². It may react sooner. The adsorbate's atoms vibrate harmonically on a rigid slab, with imaginary modes and those under 50 cm⁻¹ raised to that, which understates the entropy of what is loosely bound.", "°C": [200, 300, 400], "rev-vdW-DF2_zero_point_change_on_adsorbing_eV": 0.04, "free_energy_of_adsorption_at_10_Pa_eV": {"rev-vdW-DF2": [-0.28, 0.03, 0.34], "r²SCAN+rVV10": [-0.53, -0.22, 0.09], "optB88-vdW": [-0.35, -0.04, 0.27]}, "log10_rate_constant_per_s": {"rev-vdW-DF2": [0.8, 4.0, 6.2], "r²SCAN+rVV10": [-1.8, 1.8, 4.4], "optB88-vdW": [0.1, 3.4, 5.7], "range": [2.6, 2.2, 1.8]}, "unbound_at_this_structure_or_too_weakly_bound_for_a_rate_in": ["RPBE"]}, "in_rev-vdW-DF2": {"bonded": "C to 1 Si (×2)", "bonds_to_the_slab_Å": {"C1–Si(s)": [1.95], "C4–Si(s)": [1.94]}, "own_bonds_Å": {"C1–C4": 1.54, "C4–C6": 1.54, "C6–Si9": 1.87, "Si9–Cl10": 2.06, "Si9–Cl11": 2.05, "Si9–Cl12": 2.06}, "bader_charge_e": -1.21, "bader_charges_e": {"C1": -0.61, "C4": -0.57, "C6": -0.7, "Si9": 2.8, "Cl10": -0.75, "Cl11": -0.74, "Cl12": -0.73}, "work_function_eV": {"clean": 4.92, "with_it": 4.78}, "largest_move_of_a_slab_atom_Å": 0.38, "wavenumbers_cm-1": "16 28 44 64 76 105 150 163 173 224 237 318 359 440 463 539 562 573 670 742 757 935 992 1033 1062 1111 1199 1204 1267 1371 1383 2903 2909 2918 2947 2963", "poses_and_their_eV_above_it_on_the_structures_mesh": [["C to 1 Si (×2)", 0.0], ["C to 1 Si (×2)", 0.05], ["C to 1 Si (×2)", 0.1]], "structure_Å": "C1 0.00 0.00 1.69; H2 -0.70 0.55 2.34; H3 0.00 -1.05 2.03; C4 1.42 0.60 1.80; H5 1.32 1.68 1.98; C6 2.16 -0.05 2.99; H7 1.49 -0.05 3.87; H8 2.39 -1.11 2.78; Si9 3.74 0.72 3.63; Cl10 5.43 -0.09 2.78; Cl11 3.77 2.75 3.32; Cl12 3.88 0.37 5.65; Si(s) -0.81 -0.05 -0.09; Si(s) 2.29 0.53 0.07"}, "run_times": ["a search for a fragment's poses with the learned potential PET-MAD (102 atoms): 1,274 s on 16 vCPUs (AMD EPYC).", "relaxations with a learned potential, and not DFT (102 atoms): 31 s on one shared H100.", "rev-vdW-DF2 relaxation of a slab, 6 runs (90 to 102 atoms): 40 to 357 s each on 16 vCPUs (AMD EPYC).", "rev-vdW-DF2 single point on a slab, with a search for lower electronic states, 3 runs (90 to 102 atoms): 25 to 421 s each on 16 vCPUs (AMD EPYC).", "r²SCAN+rVV10 single point on a slab, with a search for lower electronic states, 2 runs (90 to 102 atoms): 171 to 273 s each on 16 vCPUs (AMD EPYC).", "optB88-vdW single point on a slab, with a search for lower electronic states, 2 runs (90 to 102 atoms): 38 to 86 s each on 16 vCPUs (AMD EPYC).", "RPBE single point on a slab, with a search for lower electronic states, 2 runs (90 to 102 atoms): 40 to 75 s each on 16 vCPUs (AMD EPYC).", "rev-vdW-DF2 force constants of an adsorbate by finite differences in the DFT code, 2 runs (102 atoms): 827 to 877 s each on 16 vCPUs (AMD EPYC)."]}